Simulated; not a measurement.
{"film": "amorphous GeSe₂", "gas": "Cl₂", "method": "Plane-wave PAW DFT in VASP 6.6.1, at Γ, in fixed periodic cells with one neutral molecule or atom of the gas. The learned potential PET-MAD-S 1.6, with D3, proposed the sites and paths, and chose the optimiser's steps. Any structure here was then relaxed on r²SCAN+rVV10's own forces, with a cutoff of 400 eV and VASP's standard PAW datasets for most non-metals. Those settings also gave the vibrations, and leave multiple bonds such as N₂'s about 1% too long. Energies are single points at those structures, with more accurate datasets and a cutoff of 600 eV, in r²SCAN+rVV10, rev-vdW-DF2, PBE0-D3(BJ) and r²SCAN. The last lacks long-range dispersion, and any of them may prefer another site or path than the first's. Spin is assumed to be absent. Energies have no zero-point or thermal term, unless they say so.", "cells": "The film is modelled by 6 periodic cells, with no surface, which were chosen from 10 for a low energy and a wide gap. First a learned NEP potential quenched them from the melt at a median of about 0.5 K/ps under 0.3 GPa, and the learned PET-MAD-S 1.6 annealed those. r²SCAN, in an earlier build of our DFT code, then aged each by keeping whichever of over 100 local disturbances lowered it, and r²SCAN+rVV10 relaxed it to zero stress. This case tried 5 of them, with their atoms relaxed again in VASP.", "check_against_measurements": "This case has no verdict of its own. r²SCAN+rVV10's medians, with zero-point energy, were compared with measurements by marks that were set beforehand. Plain, melt-quenched amorphous SiO₂ passes, against silica glass. For He, Ne, H₂, O₂, Ar and N₂ the barriers to diffusion are off by 0.11 eV (14%) on average, and the permeabilities, at 200 to 1,000 °C, by a factor of 5. With Kr too, the permeabilities' activation energies are off by 0.16 eV (19%). Ar's barriers are too high, and O₂'s and N₂'s too low. SiO₂ of ordinary density that was built by bond switching is too open: its permeabilities are about 30 times too high, and their activation energies just miss their mark of 25%. A looser set of four barriers to diffusion, whose real films may differ from these cells, is off by 44%, and misses its mark of 35%. He's in amorphous ZrSiO₄ is within 1%, and water's is too low by under 10% in SiO₂ and by about a quarter in porous SiCOH, but H₂'s in hydrogenated carbon is six times too high. Against membranes that probably have pores or defects, with no mark, the activation energies of He and H₂ in SiC:H are six to eight times too high, and in the most methylated SiCOH, He's is about 20% too high and CO₂'s a third of the measured one. So a deposited film may pass a gas far more easily than these cells do.", "known_errors": "These are of the barrier to permeation in r²SCAN+rVV10, with percentages of the values' mean size. A case's cells scatter by 0.42 eV (37%) on average, as a standard deviation, so a median of five is itself rough. In cells of 22 films, nearly all of light elements, eight k-points or single points in a second code (our DFT code) each moved it by under 0.01 eV (under 1%) on average. Relaxing at the final settings moved it by 0.02 eV (1%), mostly through one cell that fell by a fifth. In the learned potential, eight copies of the cell with one molecule lowered it by 0.04 eV (3%) on average, and by up to 0.12 eV, in the 20 that converged. A harder search from another seed gave the same value, to 0.03 eV, in 24 of 28 cells, a lower one in two, a higher one in one, and no path in one. ", "film_alone": {"atoms_in_a_cell": {"Ge": 34, "Se": 68}, "density_g_per_cm3": 4.17, "median_gap_at_Γ_eV": {"r²SCAN+rVV10": 1.17, "rev-vdW-DF2": 0.94, "PBE0-D3(BJ)": 2.36, "r²SCAN": 1.17}}, "definitions": "A cell's path is the lowest that was found on which the gas can go on without end, in any one direction, through the periodic film. A window is a narrow place between two voids, and a top is a maximum of the energy along a path. The barrier to permeation is the highest top's energy minus the free gas's, and is negative where the whole path lies below that. The barrier to diffusion is that top's energy minus the cell's lowest site's, for a gas that has come to equilibrium among the sites. The gas has to stay whole, with no new covalent bond, though it may bind to a metal's ion, and H₂O, NH₃, HF and H₂ to any cation. Nothing here includes pinholes, cracks, grain boundaries, pores wider than a cell or transport after a reaction, any of which can carry far more in a real film.", "cells_with_a_value": 0, "doubts": ["Some of these results are doubtful; see the notes after them."], "notes_on_the_results": {"doubts": ["The gas broke up or bonded to the film in 484 of the learned potential's 686 relaxations to a site, and in r²SCAN+rVV10's runs at 2 of 18 sites and tops. Those runs are left out. Many starts force it into tight places, so that share isn't a likelihood. Such a reaction could hold it more tightly, or carry it through in another form. A path also has to go round any hop in which it reacts, which can make the barrier far higher.", "There is no value in cells 1 and 4. The gas that the learned potential was shown reacted in at least four fifths of its first relaxations, so no path was searched for.", "There is no value in cells 2, 3 and 5. The learned potential found no endless path on which the gas that it was shown stays whole, so DFT had none to try."]}, "run_times": ["r²SCAN+rVV10 relaxation and vibrations of the free gas, in VASP (2 atoms): 328 s on 16 vCPUs (AMD EPYC).", "single points in r²SCAN+rVV10, then rev-vdW-DF2, then r²SCAN, then PBE0-D3(BJ), in VASP, 11 runs (2 to 104 atoms): 321 to 8,447 s each on 16 vCPUs (AMD EPYC, Intel Xeon).", "r²SCAN+rVV10 relaxation of the film alone, in VASP, 8 runs (102 atoms): 829 to 2,407 s each on 16 vCPUs (AMD EPYC, Intel Xeon).", "the search for sites and paths with the learned potential PET-MAD-S 1.6, 5 runs (104 atoms): 342 to 1,099 s each on 16 vCPUs (AMD EPYC).", "r²SCAN+rVV10 relaxation of the gas at a site, in VASP, 18 runs (104 atoms): 612 to 2,769 s each on 16 vCPUs (AMD EPYC, Intel Xeon).", "single points in r²SCAN+rVV10, in VASP, 5 runs (102 atoms): 757 to 1,034 s each on 16 vCPUs (AMD EPYC, Intel Xeon).", "r²SCAN+rVV10 vibrations of the gas in the held film, in VASP, 5 runs (104 atoms): 2,653 to 5,873 s each on 16 vCPUs (AMD EPYC, Intel Xeon)."]}